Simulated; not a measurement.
{"formula": "Sr3As4", "space_group": "Fdd2", "property": "point defect", "of": {"defect": "P on As's site", "site": ["As", "16b", 0.0859, 0.4978, 0.001]}, "method": {"name": "r²SCAN+rVV10 supercell at one k-point, searched from several starting structures in PBEsol, corrected for its size, and set against HSE06's band edges", "program": "VASP 6.6.1, with our DFT code for the band edges and the permittivity, and pydefect 0.10.1 for the correction", "known_error": "This sort of defect wasn't checked systematically, but donors' levels deeper than 0.1 eV were 0.4 eV from measured ones on average, and anion vacancies' 0.6 eV; formation energies were 0.5 eV off for Schottky and Frenkel pairs, nearly all in halides, and a like calculation of neutral oxygen vacancies was 0.8 eV off."}, "notes": ["Charges from +2 to −2 were calculated, in a supercell of 56 atoms whose images lie 12.0 Å apart. There, at one mean-value k-point, away from Γ, VASP relaxed 18 defect structures with PBEsol, and then, with r²SCAN+rVV10, the best at each charge that the defect held. A relaxation stops, often at its first step in the second functional, once it is predicted to gain under 4 meV more in the first or 8 meV in the second, and that gain is counted. One that runs out of steps may have up to 50 meV left. The size correction (after Kumagai and Oba) uses a static permittivity of 13.5 to 18.7 by axis. Of two sites it is on the one that is lowest at a charge of 0, by 0.05 eV in PBEsol. Its other charges were started only there, and on another site its levels may differ.", "An electron that might trap itself beside it wasn't sought. Only the nearest neighbours are listed, so longer bonds may be left out."], "caution": "The crystal's structure or ground state is in some doubt; see the notes after the results.", "structure": {"cell": {"a": 14.845, "b": 17.854, "c": 5.975}, "sites": [["Sr", "8a", 0, 0, 0], ["Sr", "16b", 0.002, 0.1672, 0.4745], ["As", "16b", 0.0859, 0.3299, 0.4811], ["As", "16b", 0.0859, 0.4978, 0.001]], "relaxed_in": "r²SCAN+rVV10", "starting_structure": "a measured one from the Crystallography Open Database"}, "values": {"host_band_gap_eV": 1.14, "stable_charges": [0], "transition_levels": [], "formation_energy_with_fermi_level_at_valence_band_top_eV": {"+2": 0.46, "0": 0.06}, "formation_energy_with_fermi_level_in_mid_gap_eV": 0.06, "growth_for_these_energies": {"favours_the_defect": "most", "chemical_potentials_from_elements_at_0_K_eV": {"P": -0.35, "As": -0.36}, "in_equilibrium_with": ["solid Sr₃P₄ from the Materials Project"]}}, "ground_state": {"method": "r²SCAN+rVV10", "program": "our DFT code", "energy_above_hull_meV_per_atom": 0, "magnetic_order": "none"}, "notes_on_the_results": {"notes": ["Aligned by the mean electrostatic potential, HSE06's valence-band top lies 0.17 eV below r²SCAN+rVV10's, and its conduction-band bottom 0.16 eV above r²SCAN+rVV10's, whose gap is 0.81 eV with the supercell's settings. Unless it is said below, a deep level stays put while those edges move, so its depth changes by that edge's shift.", "The defect is neutral at every Fermi level, with no level in the gap. No positive state was found to be stable in the gap (though the crossing (+2/0) lies only 0.20 eV inside the valence band).", "At a charge of 0, it has 2 As at 2.37 to 2.45 Å, where As had 2 As at 2.47 to 2.55 Å.", "At a charge of +2 it or the atoms near it can rearrange, but the best such structure that was found misses being stable by 0.40 eV where it comes nearest: it has 2 As at 2.36 to 2.44 Å, where As had 2 As at 2.47 to 2.55 Å, and one As atom has moved 1.5 Å towards the defect's site.", "The remaining notes are on the crystal's structure and ground state.", "At its size, the gap in r²SCAN+rVV10 is typically 20 to 40% too narrow, by our tests, and can be under half the real one."]}, "run_times": {"this_property": ["Our DFT code, r²SCAN single point, 2 runs (14 atoms): 14 s (24 k-points) and 41 s (160 k-points) on 4 vCPUs (AMD EPYC).", "Our DFT code, r²SCAN single point with band energies (14 atoms, 81 k-points, bands at 89 k-points): 86 s on 16 vCPUs (Intel Xeon).", "Our DFT code, r²SCAN single point with band energies, 2 runs (14 atoms): 36 s (75 k-points, bands at 4 k-points) and 38 s (81 k-points, bands at 18 k-points) on 4 vCPUs (AMD EPYC).", "Our DFT code, HSE06 single point with band energies (14 atoms, 45 k-points, bands at 3 k-points): 6.7 min on 16 vCPUs (Intel Xeon).", "Our DFT code, r²SCAN DFPT Γ-point phonons, permittivity and Born charges with their ground state (14 atoms, 81 k-points, further k-points of its own for the field's response): 3.0 min on 16 vCPUs (AMD EPYC).", "pydefect, finite-size charge corrections, 14 runs: 2 s each on 4 vCPUs, summing to 28 s.", "Its runs, timed or not, include those on the perfect crystal, and any on an element, but not those behind its hull of competing phases."]}}